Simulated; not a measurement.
{"formula": "LuNi5", "space_group": "P6/mmm", "property": "Bader charges", "method": {"name": "r²SCAN, with Bader's analysis of the density", "program": "our DFT code", "known_error": "In our tests on over 100 crystals, our DFT code's and VASP's mean charges of an element differed by 0.01 e in the median, and by about 0.3 e at most, in perchlorates, where our DFT code's match a calculation with all the electrons."}, "notes": ["A Bader charge is not an oxidation state: in a salt it's usually smaller, and in an alloy it also counts how the atoms share the space.", "Our own script averages the atoms' charges, and gives any maximum of the density on a bond between two like atoms of a non-metal or metalloid to those atoms.", "Electrons between the atoms, as in an electride, count as an atom's unless the density has a maximum there.", "The remaining notes are on the crystal's structure and ground state.", "r²SCAN can give a metal moments that are too large, or that the real one lacks, and can choose the wrong order."], "values": {"mean_charges_e": {"Lu": 1.7, "Ni": -0.34}, "mean_basin_volumes_Å3": {"Lu": 13.7, "Ni": 12.8}}, "structure": {"cell": {"a": 4.784, "c": 3.908}, "sites": [["Lu", "1a", 0, 0, 0], ["Ni", "2c", "1/3", "2/3", 0], ["Ni", "3g", 0.5, 0, 0.5]], "relaxed_in": "r²SCAN", "starting_structure": "a measured one from the Crystallography Open Database"}, "ground_state": {"method": "r²SCAN", "program": "our DFT code", "energy_above_hull_meV_per_atom": 0, "magnetic_order": "ferromagnetic"}, "run_times": {"this_property": ["Our DFT code, r²SCAN single point with Bader charges (6 atoms, 1,404 k-points, spin-polarised): 46 s on 4 vCPUs (AMD EPYC)."]}}